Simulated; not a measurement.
{"material": "I-4 InPS₄(100) on Pnma GeSe(100)", "family": "junctions of semiconductors and insulators", "design": {"substrate": "GeSe", "film": "InPS4", "fit": 1}, "method": "One abrupt interface between two stoichiometric slabs in vacuum, at 0 K, with the film strained to the substrate. Indices are on the axes of each space group's standard setting. Each crystal was relaxed beforehand in r²SCAN+rVV10 in VASP. The learned potential PET-MAD ranked its faces and endings, and with D3 chose the arrangement, and but for magnetic metals and some other magnets set the film's thinning and inner displacements and each slab's far face, which DFT holds as they are. r²SCAN+rVV10 in our DFT code (PAW, 480 eV, dipole correction) relaxed up to 6 Å on each side of the interface, and the same atoms of each slab alone, for up to three pairs of endings. The values are those of the pair with the highest work of separation less the cost of its two cuts, which is the potential's less what the bare slabs gain in DFT. Band edges are those of the unstrained bulk crystals in HSE06, plus any spin–orbit shift from r²SCAN in VASP, lined up by the atoms' potentials in each slab's middle, and followed to the interface along any field there.", "check_against_measurements": {"summary": "The valence offsets were compared with published measurements on 103 pairs, whatever face was measured, and the conduction offsets on 40, many of them derived from measured gaps. They were 0.91 and 0.93 eV off (root mean square). Half of the valence offsets were within 0.38 eV, but 19 missed by over 1 eV, and the worst by 3.9 eV. Sorted afterwards, those with a face that is said to be made neutral by a partly filled plane, or with a warning of a field, did no better than predicting no change, and those with a gap of over 6 eV were about 1.2 eV off. The work and the dipole are unchecked. About a fifth of the library was added after this comparison: most of its magnets, ordered alloys and semimetals, every crystal of over 24 atoms, and those with Pr, Nd or a noble gas.", "properties": {"valence offset": {"bar": "missed, with a mean error in a change of 0.92 eV, against a bar of 0.35 and 1.76 for predicting no change", "least_change_taken_as_resolved": "0.95 eV"}, "conduction offset": {"bar": "missed, with a mean error in a change of 0.70 eV, against a bar of 0.35 and 1.42 for predicting no change", "least_change_taken_as_resolved": "0.95 eV"}}}, "known_limit": "Our DFT code often warns that a k-mesh, which is shifted off Γ, lacks the crystal's symmetry. For 107 bulk crystals with that warning, the HSE06 gaps were within 0.1 eV of VASP's. Its effect on the slabs is untested.", "warnings": ["Nothing tests how far the two crystals would react in time, or whether this interface could be grown. Other faces, endings or oxygen contents can give very different values."], "caution": "Some of these results are doubtful; see the notes after them.", "substrate": {"formula": "GeSe", "space_group": "Pnma", "lattice_lengths_A": [10.904, 3.785, 4.571], "face": "(100)", "cells_in_the_ending": 1, "outer_planes_before_relaxing": "GeSe, GeSe at 2.6 Å", "on_the_relaxed_bare_face": "each element's outermost atom lies at a depth of 0.0 Å for Ge and 0.2 Å for Se", "hse06_gap_eV": 1.33, "r2scan_rvv10_gap_without_spin_orbit_coupling_eV": 1.04, "spin_orbit_coupling_included": true, "bare_ionisation_energy_eV": 4.96, "bare_electron_affinity_eV": 3.63}, "film": {"formula": "InPS4", "space_group": "I-4", "lattice_lengths_A": [5.637, 5.637, 9.058], "face": "(100)", "cells_in_the_ending": 1, "outer_planes_before_relaxing": "S₂, InP at 1.3 Å, S₂ at 2.6 Å, S₂ at 2.9 Å (the cut goes through a plane of S₃, and leaves it partly filled, with S₂)", "on_the_relaxed_bare_face": "each element's outermost atom lies at a depth of 0.0 Å for S, 1.2 Å for P and 2.0 Å for In", "note": "The lattice lengths are the unstrained crystal's, and the bare levels the strained film's.", "hse06_gap_eV": 3.47, "r2scan_rvv10_gap_without_spin_orbit_coupling_eV": 2.81, "spin_orbit_coupling_included": true, "bare_ionisation_energy_eV": 7.36, "bare_electron_affinity_eV": 3.9}, "fit": "2 cells of InPS₄(100) on 6 of GeSe(100), with [001] along [001], in 103.8 Å² and 204 atoms; the film is strained by +0.9% and +0.7% in the plane and −0.4% along its normal", "values": {"valence_offset_eV": -2.41, "conduction_offset_eV": -0.28, "work_of_separation_J_per_m2": 0.18, "shortest_distance_across_A": 3.28, "interface_dipole_eV": -0.01, "alignment": "staggered (type II), with the lower conduction edge in InPS₄ and the higher valence edge in GeSe"}, "standard_errors": {}, "definitions": {"valence_offset_eV": "The film's valence edge less the substrate's.", "conduction_offset_eV": "The film's conduction edge less the substrate's.", "work_of_separation_J_per_m2": "The energy to part the interface into two relaxed slabs, with the film still strained.", "shortest_distance_across_A": "The shortest distance between an atom of the substrate and one of the film.", "interface_dipole_eV": "How far joining raises the film's levels against the substrate's, from where a common vacuum level puts them."}, "search": ["the learned potential PET-MAD, with D3's dispersion, relaxed 32 placings, and has a work of separation of 0.22 J/m² for this one", "GeSe ends, before relaxing and in one cell of its face, in GeSe, GeSe at 2.6 Å", "InPS₄ ends, before relaxing and in one cell of its face, in S₂, InP at 1.3 Å, S₂ at 2.6 Å, S₂ at 2.9 Å (the cut goes through a plane of S₃, and leaves it partly filled, with S₂)"], "other_endings": [], "bonding": "shortest distance across 3.28 Å (S–Ge, the film's atom first); contacts within 1.17 times their covalent radii and 0.7 Å of both atoms' shortest: none", "structure": {"cell_A": [[0.0, 9.142, 0.0], [-11.356, 0.0, 0.0], [0.0, 0.0, 60.48]], "symbols": "Ge Se Se Ge Ge Se Se Ge Ge Se Se Ge Ge Se Se Ge Ge Se Se Ge Ge Se Se Ge Ge Se Se Ge Ge Se Se Ge Ge Se Se Ge Ge Se Se Ge Ge Se Se Ge Ge Se Se Ge Ge Se Se Ge Ge Se Se Ge Ge Se Se Ge Ge Se Se Ge Ge Se Se Ge Ge Se Se Ge Ge Se Se Ge Ge Se Se Ge Ge Se Se Ge Ge Se Se Ge Ge Se Se Ge Ge Se Se Ge Ge Se Se Ge Ge Se Se Ge Ge Se Se Ge Ge Se Se Ge Ge Se Se Ge Ge Se Se Ge S S In P S S S S In P S S S S In P S S S S In P S S S S In P S S S S In P S S S S In P S S S S In P S S S S In P S S S S In P S S S S In P S S S S In P S S S S In P S S S S In P S S", "substrate_atoms": 120, "positions_from_the_learned_potential_A": [[-4.74, 2.82, 6.7], [-6.63, 4.54, 6.91], [-4.73, 2.26, 9.17], [-6.63, 0.55, 9.38], [-4.73, 4.04, 12.21], [-6.62, 2.34, 12.48], [-4.73, 0.05, 14.71], [-6.62, 1.75, 14.98], [-4.73, 2.82, 17.66], [-6.62, 4.52, 17.93], [-4.73, 2.23, 20.16], [-6.62, 0.53, 20.43], [-4.73, 4.04, 23.12], [-6.62, 2.34, 23.38], [-4.73, 0.05, 25.61], [-6.62, 1.75, 25.88], [-4.71, 2.82, 28.78], [-6.6, 4.54, 28.97], [-4.69, 2.25, 31.26], [-6.58, 0.52, 31.47], [-4.74, 7.39, 6.7], [-6.63, 9.11, 6.91], [-4.73, 6.83, 9.17], [-6.63, 5.12, 9.38], [-4.73, 8.61, 12.21], [-6.62, 6.91, 12.48], [-4.73, 4.62, 14.71], [-6.62, 6.33, 14.98], [-4.73, 7.39, 17.66], [-6.62, 9.09, 17.93], [-4.73, 6.81, 20.16], [-6.62, 5.1, 20.43], [-4.73, 8.61, 23.12], [-6.62, 6.91, 23.38], [-4.73, 4.62, 25.61], [-6.62, 6.33, 25.88], [-4.72, 7.45, 28.64], [-6.6, 0.02, 28.89], [-4.7, 6.86, 31.11], [-6.59, 5.16, 31.43], [-0.95, 2.82, 6.7], [-2.84, 4.54, 6.91], [-0.95, 2.26, 9.17], [-2.84, 0.55, 9.38], [-0.95, 4.04, 12.21], [-2.84, 2.34, 12.48], [-0.95, 0.05, 14.71], [-2.84, 1.75, 14.98], [-0.95, 2.82, 17.66], [-2.84, 4.52, 17.93], [-0.95, 2.23, 20.16], [-2.84, 0.53, 20.43], [-0.95, 4.04, 23.12], [-2.84, 2.34, 23.38], [-0.95, 0.05, 25.61], [-2.84, 1.75, 25.88], [-0.91, 2.87, 28.67], [-2.82, 4.56, 28.92], [-0.93, 2.31, 31.12], [-2.78, 0.55, 31.38], [-0.95, 7.39, 6.7], [-2.84, 9.11, 6.91], [-0.95, 6.83, 9.17], [-2.84, 5.12, 9.38], [-0.95, 8.61, 12.21], [-2.84, 6.91, 12.48], [-0.95, 4.62, 14.71], [-2.84, 6.33, 14.98], [-0.95, 7.39, 17.66], [-2.84, 9.09, 17.93], [-0.95, 6.81, 20.16], [-2.84, 5.1, 20.43], [-0.95, 8.61, 23.12], [-2.84, 6.91, 23.38], [-0.95, 4.62, 25.61], [-2.84, 6.33, 25.88], [-0.92, 7.43, 28.7], [-2.81, 9.14, 28.88], [-0.92, 6.87, 31.19], [-2.82, 5.15, 31.38], [-8.52, 2.82, 6.7], [-10.41, 4.54, 6.91], [-8.52, 2.26, 9.17], [-10.41, 0.55, 9.38], [-8.52, 4.04, 12.21], [-10.41, 2.34, 12.48], [-8.52, 0.05, 14.71], [-10.41, 1.75, 14.98], [-8.52, 2.82, 17.66], [-10.41, 4.52, 17.93], [-8.52, 2.23, 20.16], [-10.41, 0.53, 20.43], [-8.52, 4.04, 23.12], [-10.41, 2.34, 23.38], [-8.52, 0.05, 25.61], [-10.41, 1.75, 25.88], [-8.49, 2.82, 28.8], [-10.37, 4.57, 28.95], [-8.49, 2.24, 31.28], [-10.43, 0.56, 31.39], [-8.52, 7.39, 6.7], [-10.41, 9.11, 6.91], [-8.52, 6.83, 9.17], [-10.41, 5.12, 9.38], [-8.52, 8.61, 12.21], [-10.41, 6.91, 12.48], [-8.52, 4.62, 14.71], [-10.41, 6.33, 14.98], [-8.52, 7.39, 17.66], [-10.41, 9.09, 17.93], [-8.52, 6.81, 20.16], [-10.41, 5.1, 20.43], [-8.52, 8.61, 23.12], [-10.41, 6.91, 23.38], [-8.52, 4.62, 25.61], [-10.41, 6.33, 25.88], [-8.48, 7.44, 28.71], [-10.38, 9.14, 28.87], [-8.48, 6.88, 31.2], [-10.38, 5.15, 31.43], [-0.57, 8.26, 53.78], [-9.46, 1.38, 53.62], [-7.66, 7.99, 51.8], [-10.71, 0.32, 52.62], [-0.84, 1.33, 51.48], [-9.93, 8.27, 51.09], [-9.19, 3.75, 51.0], [-1.04, 5.91, 50.75], [-10.94, 2.57, 49.66], [-8.1, 4.86, 49.66], [-9.44, 5.95, 48.57], [-1.33, 3.76, 48.32], [-0.7, 8.33, 48.19], [-9.61, 1.35, 47.94], [-8.11, 7.14, 46.84], [-10.95, 0.27, 46.85], [-0.93, 1.36, 45.75], [-9.85, 8.33, 45.51], [-9.22, 3.76, 45.38], [-1.09, 5.92, 45.13], [-10.95, 2.57, 44.03], [-8.11, 4.84, 44.04], [-9.45, 5.93, 42.94], [-1.33, 3.76, 42.7], [-0.7, 8.33, 42.57], [-9.61, 1.35, 42.32], [-8.11, 7.14, 41.23], [-10.95, 0.27, 41.23], [-0.93, 1.36, 40.13], [-9.86, 8.3, 39.89], [-9.18, 3.67, 39.71], [-1.12, 5.96, 39.46], [-10.98, 2.55, 38.4], [-8.12, 4.83, 38.4], [-9.53, 5.86, 37.33], [-1.34, 3.75, 37.03], [-0.63, 8.2, 36.95], [-9.71, 1.28, 36.59], [-8.57, 7.93, 36.35], [-11.16, 0.26, 35.44], [-1.03, 1.33, 34.4], [-9.92, 8.18, 34.31], [-6.25, 8.26, 53.78], [-3.78, 1.38, 53.62], [-1.98, 7.99, 51.8], [-5.04, 0.32, 52.62], [-6.52, 1.33, 51.48], [-4.26, 8.27, 51.09], [-3.51, 3.75, 51.0], [-6.71, 5.91, 50.75], [-5.27, 2.57, 49.66], [-2.42, 4.86, 49.66], [-3.76, 5.95, 48.57], [-7.01, 3.76, 48.32], [-6.38, 8.33, 48.19], [-3.93, 1.35, 47.94], [-2.43, 7.14, 46.84], [-5.27, 0.27, 46.85], [-6.61, 1.36, 45.75], [-4.17, 8.33, 45.51], [-3.54, 3.76, 45.38], [-6.77, 5.92, 45.13], [-5.27, 2.57, 44.03], [-2.44, 4.84, 44.04], [-3.77, 5.93, 42.94], [-7.01, 3.76, 42.7], [-6.38, 8.33, 42.57], [-3.93, 1.35, 42.32], [-2.43, 7.14, 41.23], [-5.27, 0.27, 41.23], [-6.61, 1.36, 40.13], [-4.18, 8.3, 39.89], [-3.5, 3.7, 39.7], [-6.8, 5.95, 39.47], [-5.29, 2.57, 38.41], [-2.44, 4.84, 38.37], [-3.85, 5.87, 37.29], [-7.02, 3.75, 37.04], [-6.3, 8.32, 37.01], [-4.02, 1.34, 36.57], [-2.93, 7.97, 36.28], [-5.52, 0.35, 35.46], [-6.76, 1.45, 34.46], [-4.35, 8.24, 34.28]], "relaxed_positions_A": [[-4.74, 2.82, 6.7], [-6.63, 4.54, 6.91], [-4.73, 2.26, 9.17], [-6.63, 0.55, 9.38], [-4.73, 4.04, 12.21], [-6.62, 2.34, 12.48], [-4.73, 0.05, 14.71], [-6.62, 1.75, 14.98], [-4.73, 2.82, 17.66], [-6.62, 4.52, 17.93], [-4.73, 2.23, 20.16], [-6.62, 0.53, 20.43], [-4.73, 4.04, 23.12], [-6.62, 2.34, 23.38], [-4.73, 0.05, 25.61], [-6.62, 1.75, 25.88], [-4.72, 2.8, 28.72], [-6.62, 4.52, 28.93], [-4.71, 2.23, 31.21], [-6.59, 0.49, 31.38], [-4.74, 7.39, 6.7], [-6.63, 9.11, 6.91], [-4.73, 6.83, 9.17], [-6.63, 5.12, 9.38], [-4.73, 8.61, 12.21], [-6.62, 6.91, 12.48], [-4.73, 4.62, 14.71], [-6.62, 6.33, 14.98], [-4.73, 7.39, 17.66], [-6.62, 9.09, 17.93], [-4.73, 6.81, 20.16], [-6.62, 5.1, 20.43], [-4.73, 8.61, 23.12], [-6.62, 6.91, 23.38], [-4.73, 4.62, 25.61], [-6.62, 6.33, 25.88], [-4.73, 7.42, 28.6], [-6.61, -0.01, 28.87], [-4.71, 6.82, 31.09], [-6.6, 5.13, 31.39], [-0.95, 2.82, 6.7], [-2.84, 4.54, 6.91], [-0.95, 2.26, 9.17], [-2.84, 0.55, 9.38], [-0.95, 4.04, 12.21], [-2.84, 2.34, 12.48], [-0.95, 0.05, 14.71], [-2.84, 1.75, 14.98], [-0.95, 2.82, 17.66], [-2.84, 4.52, 17.93], [-0.95, 2.23, 20.16], [-2.84, 0.53, 20.43], [-0.95, 4.04, 23.12], [-2.84, 2.34, 23.38], [-0.95, 0.05, 25.61], [-2.84, 1.75, 25.88], [-0.92, 2.86, 28.61], [-2.83, 4.54, 28.88], [-0.94, 2.29, 31.07], [-2.79, 0.53, 31.32], [-0.95, 7.39, 6.7], [-2.84, 9.11, 6.91], [-0.95, 6.83, 9.17], [-2.84, 5.12, 9.38], [-0.95, 8.61, 12.21], [-2.84, 6.91, 12.48], [-0.95, 4.62, 14.71], [-2.84, 6.33, 14.98], [-0.95, 7.39, 17.66], [-2.84, 9.09, 17.93], [-0.95, 6.81, 20.16], [-2.84, 5.1, 20.43], [-0.95, 8.61, 23.12], [-2.84, 6.91, 23.38], [-0.95, 4.62, 25.61], [-2.84, 6.33, 25.88], [-0.93, 7.39, 28.68], [-2.82, 9.12, 28.84], [-0.94, 6.83, 31.18], [-2.83, 5.11, 31.35], [-8.52, 2.82, 6.7], [-10.41, 4.54, 6.91], [-8.52, 2.26, 9.17], [-10.41, 0.55, 9.38], [-8.52, 4.04, 12.21], [-10.41, 2.34, 12.48], [-8.52, 0.05, 14.71], [-10.41, 1.75, 14.98], [-8.52, 2.82, 17.66], [-10.41, 4.52, 17.93], [-8.52, 2.23, 20.16], [-10.41, 0.53, 20.43], [-8.52, 4.04, 23.12], [-10.41, 2.34, 23.38], [-8.52, 0.05, 25.61], [-10.41, 1.75, 25.88], [-8.5, 2.8, 28.74], [-10.37, 4.55, 28.92], [-8.5, 2.21, 31.23], [-10.45, 0.55, 31.33], [-8.52, 7.39, 6.7], [-10.41, 9.11, 6.91], [-8.52, 6.83, 9.17], [-10.41, 5.12, 9.38], [-8.52, 8.61, 12.21], [-10.41, 6.91, 12.48], [-8.52, 4.62, 14.71], [-10.41, 6.33, 14.98], [-8.52, 7.39, 17.66], [-10.41, 9.09, 17.93], [-8.52, 6.81, 20.16], [-10.41, 5.1, 20.43], [-8.52, 8.61, 23.12], [-10.41, 6.91, 23.38], [-8.52, 4.62, 25.61], [-10.41, 6.33, 25.88], [-8.49, 7.41, 28.68], [-10.4, 9.11, 28.86], [-8.5, 6.85, 31.19], [-10.4, 5.12, 31.39], [-0.59, 8.27, 53.76], [-9.47, 1.39, 53.59], [-7.67, 8.0, 51.77], [-10.73, 0.33, 52.6], [-0.86, 1.34, 51.45], [-9.95, 8.27, 51.06], [-9.2, 3.76, 50.97], [-1.05, 5.92, 50.72], [-10.96, 2.58, 49.63], [-8.11, 4.87, 49.64], [-9.45, 5.96, 48.55], [-1.34, 3.76, 48.29], [-0.72, 8.34, 48.16], [-9.62, 1.36, 47.91], [-8.12, 7.14, 46.82], [-10.97, 0.27, 46.82], [-0.95, 1.36, 45.73], [-9.86, 8.33, 45.48], [-9.23, 3.77, 45.35], [-1.11, 5.93, 45.11], [-10.96, 2.57, 44.01], [-8.13, 4.84, 44.01], [-9.46, 5.93, 42.92], [-1.34, 3.76, 42.68], [-0.72, 8.34, 42.55], [-9.62, 1.36, 42.3], [-8.12, 7.14, 41.2], [-10.97, 0.27, 41.2], [-0.95, 1.36, 40.11], [-9.87, 8.31, 39.87], [-9.19, 3.67, 39.71], [-1.1, 5.94, 39.49], [-10.97, 2.55, 38.36], [-8.12, 4.84, 38.4], [-9.52, 5.9, 37.35], [-1.33, 3.78, 37.01], [-0.62, 8.17, 36.93], [-9.7, 1.29, 36.57], [-8.54, 7.93, 36.25], [-11.17, 0.26, 35.42], [-1.09, 1.3, 34.42], [-9.91, 8.22, 34.25], [-6.27, 8.27, 53.76], [-3.8, 1.39, 53.59], [-2.0, 8.0, 51.77], [-5.05, 0.33, 52.6], [-6.54, 1.34, 51.45], [-4.27, 8.27, 51.06], [-3.52, 3.76, 50.97], [-6.73, 5.92, 50.72], [-5.28, 2.58, 49.63], [-2.43, 4.87, 49.64], [-3.77, 5.96, 48.55], [-7.02, 3.76, 48.29], [-6.39, 8.34, 48.16], [-3.95, 1.36, 47.91], [-2.45, 7.14, 46.82], [-5.29, 0.27, 46.82], [-6.62, 1.36, 45.73], [-4.18, 8.33, 45.48], [-3.56, 3.77, 45.35], [-6.79, 5.93, 45.11], [-5.28, 2.57, 44.01], [-2.45, 4.84, 44.01], [-3.79, 5.93, 42.92], [-7.02, 3.76, 42.68], [-6.39, 8.34, 42.55], [-3.95, 1.36, 42.3], [-2.45, 7.14, 41.2], [-5.29, 0.27, 41.2], [-6.62, 1.36, 40.11], [-4.19, 8.31, 39.87], [-3.51, 3.71, 39.7], [-6.78, 5.93, 39.5], [-5.28, 2.56, 38.37], [-2.44, 4.86, 38.37], [-3.83, 5.93, 37.31], [-7.02, 3.77, 37.03], [-6.3, 8.31, 37.02], [-4.0, 1.34, 36.56], [-2.89, 7.97, 36.16], [-5.54, 0.36, 35.46], [-6.8, 1.46, 34.5], [-4.39, 8.27, 34.25]], "largest_force_eV_per_A": 0.014}, "notes_on_the_results": {"warnings": ["InPS₄'s bare levels, and so the dipole, are those of its partly filled plane, and may be far from a real surface's. So may the line-up, where the crystals hardly bond.", "The calculated cell of GeSe differs in shape from its measured one by over 5%, so the fit and the strains may not be the real crystal's."]}, "run_times": ["structure search with the learned potential PET-MAD and D3 (204 atoms): 548 s on 16 vCPUs (AMD EPYC).", "r²SCAN+rVV10 potentials and edges of a bulk crystal in our DFT code, 2 runs (6 to 8 atoms): 7 to 9 s each on 16 vCPUs (AMD EPYC).", "HSE06 band edges of a bulk crystal in our DFT code, 2 runs (6 to 8 atoms): 10 to 31 s each on 16 vCPUs (AMD EPYC, Intel Xeon).", "r²SCAN+rVV10 relaxation of a slab in our DFT code, 3 runs (84 to 204 atoms): 100 to 845 s each on 16 vCPUs (Intel Xeon).", "r²SCAN+rVV10 single point of a slab in our DFT code, 3 runs (84 to 204 atoms): 20 to 286 s each on 16 vCPUs (AMD EPYC, Intel Xeon)."]}